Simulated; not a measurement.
{"formula": "Li4Ta3NbO12", "space_group": "R3", "property": "point defect", "of": {"defect": "Co on Li's site", "site": ["Li", "3a", 0, 0, 0.7482]}, "method": {"name": "r²SCAN supercell at one k-point, searched from several starting structures in PBEsol, corrected for its size, and set against HSE06's band edges", "program": "VASP 6.6.1, with our DFT code for the band edges and the permittivity, and pydefect 0.10.1 for the correction", "known_error": "Twenty-nine levels of Ti to Cu, nearly all in tetrahedral semiconductors, were 0.2 eV from measured ones on average, but both in gaps of over 3.5 eV were 0.8 too high; formation energies were 0.5 eV off for Schottky and Frenkel pairs, nearly all in halides, and a like calculation of neutral oxygen vacancies was 0.8 eV off."}, "notes": ["The remaining notes are on the crystal's structure and ground state.", "In a wide-gap oxide of Ti, V, Nb, Ta, Mo or W, the gap in r²SCAN is typically 0 to 15% below the measured edge of absorption, by our tests."], "caution": "Some of these results are doubtful; see the notes after them.", "values": {"host_band_gap_eV": 5.18, "stable_charges": [4, 3, 2, 1, 0], "further_charges_may_be_stable": true, "transition_levels": [{"charges": "+4/+3", "above_valence_band_eV": 0.75, "below_conduction_band_eV": 4.44}, {"charges": "+3/+2", "above_valence_band_eV": 1.39, "below_conduction_band_eV": 3.8}, {"charges": "+2/+1", "above_valence_band_eV": 2.49, "below_conduction_band_eV": 2.7}, {"charges": "+1/0", "above_valence_band_eV": 3.99, "below_conduction_band_eV": 1.19}], "formation_energy_with_fermi_level_at_valence_band_top_eV": {"+4": -7.85, "+3": -7.11, "+2": -5.72, "+1": -3.23, "0": 0.76}, "formation_energy_with_fermi_level_in_mid_gap_eV": -0.64, "growth_for_these_energies": {"favours_the_defect": "most", "chemical_potentials_from_elements_at_0_K_eV": {"Co": 0.0, "Li": -2.6}, "in_equilibrium_with": ["elemental Co", "solid LiTaO₃ from the Materials Project", "solid Co₃O₄ from the Materials Project", "solid LiNb₃O₈ from the Materials Project"]}, "unpaired_electrons": {"+4": 2, "+3": 1, "+2": 0, "+1": 3, "0": 2}, "capture_of_a_carrier": {"charge_before": 3, "captures": "electron", "zero_phonon_line_eV": 3.8, "relaxation_energy_eV": 0.7, "mean_phonon_energy_meV": 73, "huang_rhys_factor": 9.6, "classical_barrier_to_nonradiative_capture_eV": 3.43, "emission_peak_if_radiative_eV": 3.1, "emission_width_at_300_K_eV": 0.57}}, "structure": {"cell": {"a": 5.136, "c": 27.638}, "sites": [["Li", "3a", 0, 0, 0], ["Li", "3a", 0, 0, 0.2489], ["Li", "3a", 0, 0, 0.4987], ["Li", "3a", 0, 0, 0.7482], ["Ta", "3a", 0, 0, 0.1405], ["Ta", "3a", 0, 0, 0.3905], ["Ta", "3a", 0, 0, 0.8904], ["Nb", "3a", 0, 0, 0.6402], ["O", "9b", 0.0459, 0.7025, 0.3567], ["O", "9b", 0.0469, 0.3439, 0.1067], ["O", "9b", 0.0469, 0.3436, 0.6066], ["O", "9b", 0.0471, 0.703, 0.8567]], "relaxed_in": "r²SCAN", "starting_structure": "an ordered model of a disordered alloy, made by putting other elements into a structure from the Materials Project or the Crystallography Open Database and relaxing it with the learned potential PET-OMat"}, "ground_state": {"method": "r²SCAN", "program": "our DFT code", "energy_above_hull_meV_per_atom": 1, "magnetic_order": "none"}, "notes_on_the_results": {"notes": ["Charges from +4 to 0 were calculated, in a supercell of 80 atoms whose images lie 10.3 Å apart. There, at one mean-value k-point, away from Γ, VASP relaxed 24 defect structures with PBEsol, and then, with r²SCAN, the best at each charge that the defect held. A relaxation stops, often at its first step in the second functional, once it is predicted to gain under 4 meV more in the first or 8 meV in the second, and that gain is counted. One that runs out of steps may have up to 50 meV left. The size correction (after Kumagai and Oba) uses a static permittivity of 32 to 41 by axis. Of three sites it is on the one that is lowest at a charge of +2, by 0.04 and 0.14 eV in PBEsol. Its other charges were started only there, and on another site its levels may differ. Of the four sites that Li has, only three were calculated.", "Aligned by the mean electrostatic potential, HSE06's valence-band top lies 0.73 eV below r²SCAN's, and its conduction-band bottom 0.34 eV above r²SCAN's, whose gap is 4.12 eV with the supercell's settings. These values leave out spin–orbit coupling, which narrows the ground state's gap by 0.08 eV. Unless it is said below, a deep level stays put while those edges move, so its depth changes by that edge's shift.", "At a charge of +2, it has 6 O at 1.92 to 1.98 Å, where Li had 6 O at 2.05 to 2.25 Å, and lies 0.3 Å off the site. At a charge of +1, with three unpaired electrons and 90% of the atoms' spin on one Co, it has 6 O at 2.04 to 2.19 Å, where Li had 6 O at 2.05 to 2.25 Å. At a charge of +3, with one unpaired electron and 83% of the atoms' spin on one Co, it has 6 O at 1.88 to 1.95 Å, where Li had 6 O at 2.05 to 2.25 Å, and lies 0.3 Å off the site. At a charge of +4, with two unpaired electrons and 61% of the atoms' spin on one Co, it has 6 O at 1.85 to 1.91 Å, where Li had 6 O at 2.05 to 2.25 Å, and lies 0.3 Å off the site. At a charge of 0, with two unpaired electrons and 84% of the atoms' spin on one Co, it has 6 O at 2.12 to 2.15 Å, where Li had 6 O at 2.05 to 2.25 Å, and lies 0.3 Å off the site.", "These energies put the crystal 1 meV per atom above its competing phases of other formulas, which is within the functional's error, so it is taken as level with them, which narrows the chemical potentials' range or fixes them.", "At a charge of +3 the defect can capture an electron from the conduction-band bottom, which frees 3.80 eV. The atoms then move, by 1.4 amu^½ Å in mass-weighted distance, and give 0.70 eV to phonons, so the emission peaks at 3.10 eV. Of that relaxation, 0.35 eV is the correction for the cell's size, mostly for the ions' polarisation beyond it. The motion and its forces are only those within the cell. By the forces that set off that motion, the phonons' mean energy is 73 meV, and so the Huang–Rhys factor is 9.6. That makes the band 0.53 eV wide at half its height in the cold, and 0.57 eV at 300 K. The two states' parabolas cross 3.4 eV up, which is the classical barrier to capture without light. Any error in HSE06's gap passes into these energies. Stiff modes rule the phonons' mean energy, so the Huang–Rhys factor is a lower bound. This isn't the light of a transition within Co's own d or f shells, which wasn't calculated. The electron is taken from its band's edge, though by this method it first traps itself in this crystal, by 0.65 eV, which would lower the zero-phonon line by as much. In our tests in GaN, this method's emission peaks were 0.15 to 0.9 eV too low.", "Where Co has a partly filled d or f shell, its levels are less sure, since r²SCAN misplaces such a shell. No run was made at a negative charge, since the search stops where PBEsol shows no level of the defect's own for more electrons, so such a state isn't ruled out.", "O₂ is taken as no richer than at 1000 K and 1 bar, and all else is at 0 K. With the Fermi level less than 3.23 eV above the valence-band top its energy is below zero, so it would form until it had pushed the Fermi level back.", "By this method, the last hole at a charge of +4 is bound hardly more deeply, if at all, than one that traps itself in the perfect crystal, which gains 0.77 eV with its self-interaction avoided. So it may belong or pass to the host, and that charge may not be stable. No charge more positive than +4 was calculated, though it may reach one, so a level may be missing, and the formation energy too high. Only the nearest neighbours are listed, so longer bonds may be left out. In such a compound of Nb and Ta, HSE06's gap may be too wide as well as too narrow, and the levels' depths err with it. The edges' error also passes into the formation energies of charged states, and of those with a shallow or localised carrier."]}, "run_times": {"this_property": ["Our DFT code, r²SCAN single point (20 atoms, 49 k-points): 9 s on 4 vCPUs (AMD EPYC).", "Our DFT code, HSE06 single point with band energies (20 atoms, 32 k-points, bands at 4 k-points): 54 s on 16 vCPUs (AMD EPYC).", "Our DFT code, r²SCAN single point with band energies (20 atoms, 108 k-points, bands at 4 k-points): 15 s on 4 vCPUs (AMD EPYC).", "Our DFT code, r²SCAN DFPT Γ-point phonons, permittivity and Born charges with their ground state (20 atoms, 49 k-points, 49-point k-mesh for the density and further k-points of its own for the field's response): 32 s on 16 vCPUs (AMD EPYC).", "pydefect, finite-size charge corrections, 26 runs: 1 to 3 s each on 4 vCPUs, summing to 53 s.", "Its runs, timed or not, include those on the perfect crystal, and any on an element, but not those behind its hull of competing phases."]}}